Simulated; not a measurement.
{"formula": "AgAlCl5", "space_group": "C2/c", "property": "altermagnetism and spin splitting", "method": {"name": "r²SCAN+rVV10", "program": "dft", "known_error": "Its classing of a given order agreed with a second analysis for all 137 antiferromagnets in our tests, so it is as sure as the calculated order and structure."}, "notes": ["The remaining notes are on the crystal's structure and ground state.", "r²SCAN+rVV10 can choose the wrong magnetic order, or give one to a crystal that really has none."], "caution": "The crystal's structure or ground state is in some doubt; see the notes after the results.", "values": {"is_altermagnet": false, "largest_spin_moment_within_a_sphere_μB": 0.29, "best_other_order_less_best_altermagnet_meV_per_magnetic_atom": -1.6}, "structure": {"cell": {"a": 9.049, "b": 10.161, "c": 8.642, "beta": 111.03}, "sites": [["Ag", "4a", 0, 0, 0], ["Al", "4e", 0, 0.3262, 0.25], ["Cl", "4e", 0, 0.8937, 0.25], ["Cl", "8f", 0.1398, 0.2031, 0.1477], ["Cl", "8f", 0.1647, 0.4366, 0.4441]], "relaxed_in": "r²SCAN+rVV10", "starting_structure": "a calculated one from the Alexandria database"}, "ground_state": {"method": "r²SCAN+rVV10", "program": "dft", "energy_above_hull_meV_per_atom": 32, "magnetic_order": "antiferromagnetic"}, "notes_on_the_results": {"notes": ["In the calculated order, spins are opposed in all of the Ag–Ag pairs at 4.32 Å. The real crystal's pattern can be another.", "It isn't an altermagnet, since a translation takes one spin's atoms to the other's, which makes the two spins' bands the same at every k-point. Of the orders that were searched, the best altermagnet lies 1.6 meV per Ag higher. That compares the best order of each sort on the structure and k-points of the search's rougher runs, and so leaves out what each gains by relaxing.", "The remaining notes are on the crystal's structure and ground state.", "In r²SCAN+rVV10, a gap as narrow as this crystal's is often half the real one, or less."]}}